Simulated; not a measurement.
{"what": "The least recoil energy that knocks O off a surface, as in sputtering and in the ion step of plasma atomic layer etching", "surface": "bare Cu(111), then modified (added O: 18 in the cell, or 27.3 per nm²)", "kick": "It's given to the O atom, along the outward normal.", "series": "Other records change the material, its ending, the modifier, its coverage, the kicked atoms or the angle.", "method": "Born–Oppenheimer molecular dynamics in plane-wave PAW DFT, with r²SCAN in VASP, a cutoff of 400 eV and no dipole correction. It has a shifted 2×2 mesh, Gaussian smearing of 0.2 eV, whose free energy it follows, and the PAW files Cu and O.", "search": "The kicked atoms are given one common velocity, and the rest start still, at 0 K. Velocity Verlet moves them on VASP's forces, with no thermostat and a time step that keeps each move under about 0.1 Å. As bonds stretch, the electrons are solved again from spin-polarised starts, and a lower state is taken. A trial near the threshold then goes back to about where that state became the lower. The energy that it still gains is added to the outward motion of the kicked atoms and their ligands. A trial ends once the leading atom has turned back, or has come clear, with whatever it carries, by 2.5 Å more than the covalent radii's sum and at least 4 Å, or by 0.8 Å less once it's over the whole slab and pulled by under 0.2 eV/Å. One that does neither in 1.6 ps or 700 steps, or that nears the slab's next image, counts as not leaving. One that is clear counts as leaving if it has energy to spare. That is its kinetic energy along the normal, less the binding that remains and the numerical drift of the total energy, of which a hot molecule, or one with atoms that weren't kicked, is charged only its rise's share. The binding comes from the slab and the fragment calculated apart, each neutral and as it stands. Kicks are tried until one that takes it off and one that doesn't lie within 6%. That assumes that a stronger kick never does less, which can fail where the atom runs into others or can take them with it. Where that seemed likely, a weaker kick was tried too.", "limits": "This is one site and one direction, and counts only the first flight. What leaves is taken to be neutral, and the electrons stay in their lowest state that was found. Their total spin is free to change, which a real flight may be too quick for, and would then cost more. There are no vibrations, which would spread the threshold, and no spin–orbit coupling, which would lower it for a heavy open-shell atom. It isn't the ion energy at which sputtering begins, since an ion passes on only part of its energy, and that has to be turned outwards.", "check_against_measurements": "Three thresholds in r²SCAN were checked against electron-beam damage. A threshold's largest part is the energy to free an atom, which was checked by 24 elements' cohesive energies, without zero-point or spin–orbit terms. In r²SCAN those are a mean of 0.36 eV (6%) off, and the differences between elements 0.51 eV (25%), of which 94% have the right sign. The three thresholds meet the marks that were set beforehand, but those differences miss theirs, of 20%, so a comparison between elemental solids is rough. Its bonds to other elements weren't checked.", "slab": "Cu₆₀O₁₈, over 66 Å². The slab was cut from the bulk crystal, with 5 atomic layers. The lowest 2 are held at the bulk's places. The modified layer is the lowest, in r²SCAN+rVV10 in our DFT code, of those that learned potentials proposed after 17,964 trial structures. A plasma leaves a layer that is less ordered, and often thicker. Its lattice is r²SCAN+rVV10's, from our DFT code. Its free atoms were relaxed in r²SCAN in VASP, to a largest force of 0.04 eV/Å.", "threshold_in_r²SCAN": {"eV": 7.48, "between_eV": [7.276, 7.676], "found": "as the middle of those two kicks, to within 2.7%", "the_O_leaves_just_above_it_as": "O", "ratio_to_the_frozen_removal_energy": 1.06}, "the_kicked_atoms": {"about": "In r²SCAN, before the kick. Bonds are judged by distance, up to 1.25 times the covalent radii's sum, but none is counted between a compound's cations, and only one for an H on a non-metal. Bader's charges scatter by about 0.1 e between like atoms.", "kicked_mass_Da": 16.0, "depth_of_the_O_under_the_highest_atom_Å": 0.02, "bonds_to_the_rest_Å": {"O–Cu": [1.81, 1.82, 1.85]}, "Bader_charges_e": {"the_kicked_O": -1.05, "mean_of_the_atoms_that_hold_it": {"Cu": 0.78}}, "the_slab's_moment_μB": 5.37}, "trials_in_r²SCAN": [{"kick_eV": 7.276, "outcome": "the O turned back", "after_fs": 116, "steps_calculated": 69, "highest_rise_Å": 3.1, "gained_by_changes_of_spin_state_eV": 0.07, "drift_of_the_total_energy_%_of_the_kick": -0.3}, {"kick_eV": 7.676, "outcome": "O leaves", "after_fs": 94, "steps_calculated": 71, "highest_rise_Å": 3.87, "binding_that_remains_eV": 0.08, "spare_eV": 0.14, "gained_by_changes_of_spin_state_eV": 0.1, "drift_of_the_total_energy_%_of_the_kick": 0.2}, {"kick_eV": 8.602, "outcome": "O leaves", "after_fs": 62, "steps_calculated": 65, "highest_rise_Å": 3.75, "kinetic_energy_along_the_normal_eV": 1.45, "binding_that_remains_eV": 0.09, "spare_eV": 1.27, "gained_by_changes_of_spin_state_eV": 0.1, "drift_of_the_total_energy_%_of_the_kick": 0.0}, {"kick_eV": 10.17, "outcome": "O leaves", "after_fs": 47, "steps_calculated": 52, "highest_rise_Å": 3.64, "kinetic_energy_along_the_normal_eV": 3.17, "binding_that_remains_eV": 0.1, "spare_eV": 3.1, "gained_by_changes_of_spin_state_eV": 0.1, "drift_of_the_total_energy_%_of_the_kick": -0.2}], "least_energy_of_a_particle_that_could_give_the_kick": {"about": "By the kinematics of one elastic head-on collision, from the r²SCAN threshold. They hold only for one direct hit from behind the atom, as by an electron that has crossed a thin foil, and aren't thresholds for a plasma's ions.", "an_ion_eV": {"He": 11.7, "Ne": 7.58, "Ar": 9.15, "Kr": 13.9, "Xe": 19.3}, "an_electron_keV": 51.9}, "tests_of_the_method": {"The frozen removal energy in r²SCAN on a shifted 4×4 mesh": {"eV": 7.05, "difference_eV": 0.01, "difference_%": 0.1}}, "structure": {"about": "In Å, with atoms counted from 0.", "cell": [[8.721, 0.0, 0.0], [-4.36, 7.553, 0.0], [0.0, 0.0, 25.9]], "symbols": ["Cu", "Cu", "Cu", "Cu", "Cu", "Cu", "Cu", "Cu", "Cu", "Cu", "Cu", "Cu", "Cu", "Cu", "Cu", "Cu", "Cu", "Cu", "Cu", "Cu", "Cu", "Cu", "Cu", "Cu", "Cu", "Cu", "Cu", "Cu", "Cu", "Cu", "Cu", "Cu", "Cu", "Cu", "Cu", "Cu", "Cu", "Cu", "Cu", "Cu", "Cu", "Cu", "O", "O", "O", "O", "O", "O", "Cu", "Cu", "Cu", "Cu", "Cu", "Cu", "Cu", "Cu", "Cu", "Cu", "Cu", "Cu", "Cu", "Cu", "Cu", "Cu", "Cu", "Cu", "O", "O", "O", "O", "O", "O", "O", "O", "O", "O", "O", "O"], "positions": [[-1.454, 2.518, 2.0], [-1.454, 5.035, 2.0], [-3.634, 6.294, 2.0], [0.727, 1.259, 2.0], [0.727, 3.776, 2.0], [2.907, 0.0, 2.0], [2.907, 2.518, 2.0], [2.907, 5.035, 2.0], [0.727, 6.294, 2.0], [5.087, 1.259, 2.0], [5.087, 3.776, 2.0], [7.267, 0.0, 2.0], [-0.727, 1.259, 4.056], [-0.727, 3.776, 4.056], [-2.907, 5.035, 4.056], [1.454, 0.0, 4.056], [1.454, 2.518, 4.056], [-0.727, 6.294, 4.056], [3.634, 1.259, 4.056], [3.634, 3.776, 4.056], [1.454, 5.035, 4.056], [5.814, 0.0, 4.056], [5.814, 2.518, 4.056], [3.634, 6.294, 4.056], [0.016, 0.01, 6.107], [0.015, 2.518, 6.062], [-2.224, 3.831, 6.174], [-2.24, 6.303, 6.053], [2.126, 1.237, 6.093], [0.022, 5.02, 6.142], [-4.734, 3.482, 8.493], [-0.145, 3.51, 12.837], [-4.26, 1.631, 11.043], [-2.427, 3.623, 10.555], [2.196, -2.089, 8.444], [1.984, 1.581, 8.904], [-4.619, 7.852, 13.284], [4.355, -0.146, 8.803], [-1.956, -0.378, 11.115], [-1.733, 5.346, 13.349], [0.275, 5.516, 11.151], [1.692, 2.006, 13.35], [-3.508, 4.546, 9.381], [-1.424, 2.731, 11.766], [1.113, 0.583, 10.183], [-0.498, 6.489, 12.589], [-5.25, 6.449, 7.56], [-2.806, 7.758, 13.066], [4.351, -0.005, 5.997], [4.38, 2.518, 6.142], [2.136, 3.833, 6.124], [2.165, 6.285, 6.053], [6.576, 1.231, 6.07], [4.372, 5.022, 6.176], [-0.066, 3.582, 8.658], [4.45, 3.606, 12.854], [-0.208, 1.707, 10.846], [2.229, 3.513, 10.736], [6.628, -2.045, 8.609], [6.669, 1.649, 8.899], [0.961, 7.391, 13.253], [8.768, -0.251, 8.91], [2.388, -0.288, 11.443], [2.275, 5.048, 12.96], [4.323, 5.376, 10.794], [6.396, 2.443, 13.86], [1.099, 4.57, 9.707], [5.172, 1.062, 7.46], [-0.822, 6.295, 7.43], [6.775, 0.672, 13.956], [-1.244, 2.692, 7.565], [5.77, 4.171, 13.979], [2.72, 2.53, 7.52], [1.33, 3.78, 13.857], [3.532, 6.217, 12.233], [3.264, -1.191, 10.003], [5.621, 0.602, 10.06], [-5.53, 2.543, 11.989]], "held_atoms": [0, 1, 2, 3, 4, 5, 6, 7, 8, 9, 10, 11, 12, 13, 14, 15, 16, 17, 18, 19, 20, 21, 22, 23], "kicked_atoms": [69], "direction_of_the_kick": [0, 0, 1], "moves_of_over_0.2_Å_by_the_end_of_the_trial_at_7.676_eV": {"Cu 36": [-0.28, 0.06, 0.09], "Cu 60": [0.27, 0.22, 0.22], "Cu 65": [0.16, -0.48, 0.3], "O 69": [-0.54, 1.15, 3.87], "O 71": [0.29, -0.37, -0.06]}}, "run_times": ["r²SCAN relaxation in VASP, 2 runs (78 atoms): 4,001 to 4,112 s each on 32 vCPUs (AMD EPYC).", "single point in VASP (r²SCAN), 7 runs (77 to 78 atoms): 1,050 to 4,722 s each on 32 vCPUs (AMD EPYC, Intel Xeon).", "single points of a free atom or molecule in VASP, in several spin states (r²SCAN) (1 atoms): 37 s on 16 vCPUs (AMD EPYC).", "a leg of a r²SCAN trajectory in VASP, 20 runs (78 atoms): 2,256 to 22,759 s each on 32 vCPUs (AMD EPYC, Intel Xeon).", "single points in VASP (r²SCAN, r²SCAN+rVV10, PBEsol, RPBE), 2 runs (77 to 78 atoms): 1,405 to 1,811 s each on 32 vCPUs (AMD EPYC).", "single points of a free atom or molecule in VASP, in several spin states (r²SCAN, r²SCAN+rVV10, PBEsol, RPBE) (1 atoms): 45 s on 16 vCPUs (AMD EPYC).", "r²SCAN single point in VASP, with Bader's charges by critic2 (78 atoms): 897 s on 32 vCPUs (Intel Xeon)."]}